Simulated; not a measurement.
{"formula": "PtRhF6", "space_group": "P-1", "property": "lattice thermal conductivity", "of": {"temperature_K": 600}, "method": {"name": "the phonons' Boltzmann equation with three-phonon, four-phonon and isotope scattering but none by spins, and wave-like tunnelling between branches, on forces from r²SCAN", "program": "The DFT code, phono3py 4.13 and FourPhonon 1.3, with our own scripts for the force constants", "known_error": "In our test of r²SCAN near 300 K on 7 crystals with such strongly damped phonons, it was typically a factor of 1.4 from the measured value, and mostly too low. None of those was a metal or a magnet, or held hydrogen."}, "notes": ["The crystal is taken as perfectly ordered, and any mixing of its elements on one kind of site, as in a solid solution, would usually lower the conductivity, and greatly if their masses differ widely.", "The conductivity is a mean over directions, for the perfect lattice as it is at 0 K, whether or not that survives to this temperature.", "The force constants were fitted to the forces in 46 randomly displaced supercells, with Born charges found by perturbation theory with PBEsol+U, on the crystal as relaxed in that, with a U of 2.5 eV on Pt.", "The strongest bonds set the cubic forces' share, which says little of a loosely held atom.", "The carriers' medians are weighted by the heat that each mode carries, and that of the free path needn't be the product of the other two. These medians follow whichever modes still carry the heat, so more scattering can raise them.", "Branches are counted from the lowest at each wavevector.", "The phonons' mesh has 1,331 wavevectors, and a listed mode's share of the heat is that of all its equivalent wavevectors together. The modes nearest Γ also stand for the longer waves that the mesh misses, so their shares, and those of the lowest frequencies, depend on the mesh. The four-phonon rates are sampled at random, so the lifetime and share of a mode that is scattered mostly that way can be far off.", "Tunnelling between branches is in the conductivity, and is left out of the shares of the heat and of the medians.", "An element's sites are numbered in the order in which the structure lists them.", "The heat capacity and the diffusivity too are the vibrations' alone.", "Wavevectors q are in the reciprocal axes of the conventional cell.", "The values leave out spin–orbit coupling.", "The remaining notes are on the crystal's structure and ground state.", "The magnetic orders were compared without spin–orbit coupling, which is strong on Pt, and can change which is lowest.", "r²SCAN can choose the wrong magnetic order, or give one to a crystal that really has none."], "caution": "Some of these results are doubtful; see the notes after them.", "structure": {"cell": {"a": 4.894, "b": 4.965, "c": 5.338, "alpha": 65.05, "beta": 89.81, "gamma": 60.94}, "sites": [["Pt", "1a", 0, 0, 0], ["Rh", "1f", 0.5, 0, 0.5], ["F", "2i", 0.0896, 0.165, 0.2525], ["F", "2i", 0.2473, 0.1705, 0.7502], ["F", "2i", 0.4338, 0.4654, 0.2641]], "relaxed_in": "r²SCAN", "starting_structure": "a calculated one from the Alexandria database"}, "values": {"conductivity_W_per_m_K": 5.0, "conductivity_by_axis_W_per_m_K": {"a": 5.2, "b": 4.3, "c": 6.4}, "principal_conductivities_W_per_m_K": [3.5, 5.2, 6.5], "isotopically_pure_conductivity_W_per_m_K": 5.0, "conductivity_in_100_nm_grains_W_per_m_K": 4.3, "conductivity_by_axis_within_one_100_nm_grain_W_per_m_K": {"a": 4.4, "b": 3.6, "c": 5.5}, "frequency_below_which_heat_is_carried_in_100_nm_grains_cm-1": {"50%": 71, "90%": 179}, "percent_of_heat_by_the_lowest_three_branches_in_100_nm_grains": 80, "lattice_thermal_diffusivity_mm2_per_s": 1.6, "isochoric_heat_capacity_MJ_per_m3_K": 3.16, "heat_carriers": {"median_free_path_nm": 12, "median_speed_km_per_s": 2.8, "median_lifetime_ps": 4.0, "percent_of_heat_capacity_that_carries_half_the_heat": 2.9}, "frequency_below_which_heat_is_carried_cm-1": {"50%": 66, "90%": 164}, "percent_of_heat_by_frequency_cm-1": {"0 to 50": 34, "50 to 100": 44, "100 to 150": 11, "150 to 200": 5, "200 to 250": 1, "250 to 300": 1, "300 to 350": 1, "over 350": 4}, "percent_of_heat_by_branch": {"1": 30, "2": 29, "3": 24, "4": 2, "5": 2, "6": 2, "7 to 24": 11}, "modes_that_carry_the_most_heat": [{"branch": 3, "at": "q = (0, 0, 1/11)", "equivalent_wavevectors": 2, "frequency_cm-1": 26, "speed_km_per_s": 4.1, "lifetime_ps": 26, "percent_of_heat": 1.0}, {"branch": 3, "at": "q = (1/11, 1/11, 0)", "equivalent_wavevectors": 2, "frequency_cm-1": 25, "speed_km_per_s": 3.9, "lifetime_ps": 25, "percent_of_heat": 1.0}, {"branch": 3, "at": "q = (0, 1/11, 1/11)", "equivalent_wavevectors": 2, "frequency_cm-1": 24, "speed_km_per_s": 3.5, "lifetime_ps": 30, "percent_of_heat": 0.9}, {"branch": 3, "at": "q = (1/11, 0, 0)", "equivalent_wavevectors": 2, "frequency_cm-1": 25, "speed_km_per_s": 3.3, "lifetime_ps": 27, "percent_of_heat": 0.8}, {"branch": 2, "at": "q = (1/11, 1/11, 0)", "equivalent_wavevectors": 2, "frequency_cm-1": 21, "speed_km_per_s": 3.6, "lifetime_ps": 21, "percent_of_heat": 0.7}, {"branch": 1, "at": "q = (1/11, 1/11, 0)", "equivalent_wavevectors": 2, "frequency_cm-1": 20, "speed_km_per_s": 3.0, "lifetime_ps": 28, "percent_of_heat": 0.7}, {"branch": 2, "at": "q = (0, 0, 1/11)", "equivalent_wavevectors": 2, "frequency_cm-1": 18, "speed_km_per_s": 3.2, "lifetime_ps": 22, "percent_of_heat": 0.5}, {"branch": 2, "at": "q = (0, 1/11, 0)", "equivalent_wavevectors": 2, "frequency_cm-1": 12, "speed_km_per_s": 1.6, "lifetime_ps": 81, "percent_of_heat": 0.5}], "heat_capacity_weighted_anharmonic_linewidth_percent_of_frequency": 5.5, "cubic_forces_at_classical_thermal_displacements_percent_of_harmonic": 26, "four_phonon_percent_of_heat_carrying_phonons_scattering": 17, "tunnelling_percent_of_conductivity": 9}, "ground_state": {"method": "r²SCAN", "program": "dft", "energy_above_hull_meV_per_atom": 36, "magnetic_order": "antiferromagnetic", "kind_of_order_is_decided_in_this_method": false}, "notes_on_the_results": {"notes": ["The direction of the lowest principal value lies 11° from the normal to a and c.", "The forces are those of the antiferromagnetic state that was calculated, at 0 K. Its spins then have less symmetry than the crystal, so the fit averages the force constants over their domains, and misses the harmonic forces by 2.7%. Heat that the spins carry is left out, and so is their scattering of phonons. That scattering would lower the lattice's part, above all where the spins are disordered. In our test at 300 K, MnF₂, MnO and MnTe, and NiO and Fe₂O₃ with a U, came out at 0.7 to 1.4 times their measured conductivities, but Cr₂O₃ at 3.4 times.", "The conductivity would be 22% higher without four-phonon scattering, and 2% lower in the relaxation-time approximation.", "Our own correction for the longest sound waves, which phono3py's mesh samples poorly, gives 6% of the conductivity.", "The grains' walls are taken to scatter every phonon. The conductivity in grains includes 0.44 W/(m K) of tunnelling, which was calculated again with the walls' scattering added to the modes' widths. The values by axis within one grain include tunnelling.", "Tunnelling isn't calculated again for the mean values without four-phonon scattering and with one isotope of each element, but is held at 0.43 W/(m K).", "By the fitted force constants, the lowest optical mode at Γ is 135 cm⁻¹, with 100% of its kinetic energy on F (47% on F2 and 43% on F1); and the lowest mode of the waves that double the cell, at q = (0, 1/2, 0), is 59 cm⁻¹, moving the atoms mostly along c, with 55% of its kinetic energy on Pt, 23% on Rh and 21% on F. A mode can be low because its atoms are heavy, so these shares needn't show which atom is held most loosely.", "At 600 K its phonons are strongly damped. Heat then also shifts their frequencies, which is left out, and can change the value by a third or more.", "A separate calculation of its harmonic spectrum, by frozen waves, found no imaginary mode at its own wavevectors.", "The remaining notes are on the crystal's structure and ground state.", "The crystal's relaxation began in space group R-3 with 8 atoms in the primitive cell, and didn't keep that symmetry.", "The magnetic order is undecided, since the states that were compared may fill their orbitals differently.", "Against the structure on which the magnetic orders were first compared, the lowest one's relaxation strains the crystal by up to 3.7% and shifts atoms by up to 0.12 Å.", "Without a U, the gap in r²SCAN of a compound with moments on an open d shell can be several times too narrow."]}, "run_times": {"this_property": ["Drawing of randomly displaced supercells: 3 s on 4 vCPUs (AMD EPYC).", "r²SCAN single point, 50 runs (spin-polarised): from 30 s (96 atoms, 4 k-points) to 8.1 min (160 atoms, 20 k-points) on 16 vCPUs (AMD EPYC), summing to 98 min.", "PBEsol+U single point, 4 runs (32 atoms, spin-polarised): from 10 s (24 k-points) to 33 s (128 k-points) on 16 vCPUs (AMD EPYC), summing to 78 s.", "PBEsol+U search for the lowest filling of the orbitals (32 atoms, 9 k-points, spin-polarised, light settings): 12 s on 4 vCPUs (AMD EPYC).", "PBEsol+U relaxation (32 atoms, 48 k-points, spin-polarised, 9 steps): 39 s on 16 vCPUs (AMD EPYC).", "PBEsol+U single point with band energies, 2 runs (32 atoms, 100 k-points, spin-polarised): 51 s (bands at 45 k-points) and 76 s (bands at 186 k-points) on 16 vCPUs (AMD EPYC).", "PBEsol+U DFPT permittivity and Born charges with their ground state (32 atoms, 100 k-points, further k-points of its own for the field's response, spin-polarised): 5.7 min on 16 vCPUs (AMD EPYC).", "phono3py and FourPhonon, phonon Boltzmann transport with three-phonon scattering and randomly sampled four-phonon processes, after a fit of force constants to given forces (8 atoms, 1,331 three-phonon q-points): 8.4 min on 16 vCPUs (Intel Xeon).", "Together these used 31 vCPU-hours."]}}